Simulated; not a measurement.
{"formula": "C4H12F6N2Si", "space_group": "C2/c", "property": "refractive index and optical absorption", "method": {"name": "r²SCAN+rVV10 by independent particles, moved to HSE06's gap, without excitons, local fields, phonons or spin–orbit coupling", "program": "dft", "known_error": "In our tests on three crystals of molecules or rare-gas atoms the refractive index was 6 to 9% too high, partly because their relaxed cells are denser than the measured ones."}, "notes": ["The onsets rest on HSE06's gap, which is too narrow in such crystals, and leave out excitons, which lower a real edge and so take back much of that error, or reverse it. In our two tests, that gap lay 0.3 and 0.4 eV above the measured edge of absorption.", "The remaining notes are on the crystal's structure and ground state.", "In a crystal of molecules, the gap in r²SCAN+rVV10 was typically 35 to 45% narrower than by G₀W₀ in our tests."], "structure": {"cell": {"a": 10.642, "b": 7.139, "c": 11.061, "beta": 98.8}, "sites": [["N", "8f", 0.2249, 0.1275, 0.3975], ["H", "8f", 0.0648, 0.2663, 0.4407], ["H", "8f", 0.1221, 0.3533, 0.3089], ["H", "8f", 0.1695, 0.026, 0.35], ["H", "8f", 0.1708, 0.4287, 0.988], ["H", "8f", 0.1877, 0.0114, 0.5618], ["H", "8f", 0.1986, 0.3497, 0.6475], ["Si", "4e", 0, 0.7773, 0.25], ["C", "8f", 0.1497, 0.3028, 0.4019], ["C", "8f", 0.2286, 0.4486, 0.4781], ["F", "8f", 0.0173, 0.0541, 0.6466], ["F", "8f", 0.0236, 0.3896, 0.6473], ["F", "8f", 0.1603, 0.2227, 0.7995]], "relaxed_in": "r²SCAN+rVV10", "starting_structure": "a measured one from the Crystallography Open Database"}, "values": {"refractive_index_at_long_wavelengths": 1.45, "electronic_permittivity": 2.11, "refractive_index_at_589_nm": 1.46, "birefringence_at_long_wavelengths": 0.007, "birefringence_at_589_nm": 0.007, "abbe_number": 110, "onset_of_direct_absorption_at_1_per_μm_eV": 9.66, "onset_above_band_gap_eV": 0.41, "onset_of_direct_absorption_at_10_per_μm_eV": 10.15, "direct_absorption_at_589_nm_per_μm": 0, "efficiency_of_an_ideal_solar_cell_0.5_μm_thick_by_direct_absorption_percent": 0.0}, "ground_state": {"method": "r²SCAN+rVV10", "program": "dft", "energy_above_hull_meV_per_atom": 91, "magnetic_order": "none"}, "notes_on_the_results": {"notes": ["Every transition is moved up by 1.56 eV, which makes the least direct gap 9.26 eV, as in HSE06. That is also its band gap, to within 0.02 eV.", "The transition across r²SCAN+rVV10's least direct gap, at Γ, is weak: its Kane energy 2|p|²/m is 0.02 eV, as a mean over polarisations. That is summed over the 2 transitions within about 0.03 eV of the lowest. The first transition at that point whose mean Kane energy is 1 eV or more lies 0.74 eV higher.", "Direct absorption that is under 1 per μm, but can still matter in a thick piece, begins at the least direct gap of 9.26 eV.", "Some polarisation reaches 1 per μm at 9.57 eV, and at 9.93 eV all of them do, a spread of 0.36 eV. The first polarisation lies at 21° from c and the last along b, 90° apart.", "The remaining notes are on the crystal's structure and ground state.", "Its volume ends 6% smaller than in the measured structure from which it began. The calculation leaves out thermal and zero-point expansion."]}, "run_times": {"this_property": ["HSE06 single point with band energies (50 atoms, 16 k-points, bands at 3 k-points): 24 s on 16 vCPUs (AMD EPYC).", "r²SCAN+rVV10 single point with independent-particle optics (50 atoms, 48 k-points, 24-point k-mesh for the optics, 212 bands, k·p interpolation between the k-points): 30 s on 16 vCPUs (AMD EPYC).", "r²SCAN+rVV10 single point with independent-particle optics (50 atoms, 48 k-points, 1 k-point for the optics, 92 empty bands): 22 s on 16 vCPUs (AMD EPYC).", "Together these used 20 vCPU-minutes."]}}